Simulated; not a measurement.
{"formula": "Ta2AlC", "space_group": "P6_3/mmc", "property": "relaxed structure and ground state", "method": {"name": "r²SCAN+D4", "program": "dft", "in_general": "The crystal is relaxed with density functional theory in a plane-wave PAW code, using r²SCAN+D4, with spin. That is r²SCAN, a meta-GGA functional, with the D4 correction for dispersion forces. DFT starts from a learned potential's guess (PET-MAD or PET-OMat) where that lies near the starting structure, and from the starting structure too where the guess goes far. A few collinear magnetic orders are tried wherever a moment survives, and the relaxation keeps the starting symmetry unless such an order lowers it. All this is at 0 K, for perfectly ordered crystals, without zero-point energy, spin–orbit coupling or a Hubbard U. D4 adds an attraction between pairs of atoms, whose strength goes by their elements, their numbers of neighbours and their estimated charges, and a term for triples. For many elements the pairs' strength can change abruptly with the number of neighbours, which put steps of up to 40 meV per atom in the energies of their measured crystals as we scaled the cells. Such steps turned up with Be, Na, Mg, K, Ca, Cr, Mn, Fe, Co, Ni, Rb, Sr, Tc, Ru, Pd, In, Sn, Cs, Ba, Eu, Re, Os, Tl and Pb, though seldom with some of them. Smaller ones, of up to about 7 meV per atom, also turned up with some of the other elements, most often Mo and W."}, "structure": {"cell": {"a": 3.07, "c": 13.907}, "sites": [["Ta", "4f", "1/3", "2/3", 0.5906], ["Al", "2c", "1/3", "2/3", 0.25], ["C", "2a", 0, 0, 0]], "relaxed_in": "r²SCAN+D4", "starting_structure": "a calculated one from the Materials Project", "before_relaxation": {"space_group": "P6_3/mmc", "cell": {"a": 3.08, "c": 13.933}, "sites": [["Ta", "4f", "1/3", "2/3", 0.5899], ["Al", "2c", "1/3", "2/3", 0.25], ["C", "2a", 0, 0, 0]]}}, "values": {"volume_Å3_per_atom": 14.19, "density_g_per_cm3": 11.73, "formation_energy_eV_per_atom": -0.597, "band_gap_eV": 0.0, "magnetic_order": "none"}, "notes_on_the_results": {"notes": ["Relaxed Ta₂AlC: space group P6_3/mmc, 8 atoms in the primitive cell, 14.19 Å³ per atom, 11.73 g/cm³", "Neighbours: Ta has 3 C at 2.17 Å, 3 Al at 2.84 Å and 9 Ta (6 at 3.07 and 3 at 3.08 Å). Al has 6 Ta at 2.84 Å and 6 Al at 3.07 Å [anticuboctahedron]. C has 6 Ta at 2.17 Å [CTa₆ octahedron].", "Formation energy: −0.597 eV per atom, from bcc Ta (space group Im-3m), fcc Al (space group Fm-3m) and graphite (space group P6_3/mmc).", "Magnetism: no moments. No lower state came from starting with parallel spins.", "Band gap (r²SCAN+D4): none, so it is a metal. The density of states at the Fermi level, averaged over about 0.1 eV, is 0.31 per eV per atom."]}, "run_times": {"this_calculation": ["r²SCAN+D4 single point, 5 runs (8 atoms): from 4 s (432 k-points, light settings) to 15 s (432 k-points, spin-polarised, light settings) on 4 vCPUs (AMD EPYC), summing to 35 s.", "r²SCAN+D4 relaxation (8 atoms, 432 k-points, 5 steps): 6 s on 4 vCPUs (AMD EPYC).", "r²SCAN+D4 relaxation (8 atoms, 1,024 k-points, 4 steps): 11 s on 16 vCPUs (Intel Xeon).", "r²SCAN+D4 single point with band energies (8 atoms, 507 k-points, bands at 164 k-points): 8 s on 4 vCPUs (AMD EPYC).", "Together these used 6.2 vCPU-minutes."]}}